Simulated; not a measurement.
{"formula": "LiCa2C3H", "space_group": "P4/mbm", "property": "doping limits", "method": {"name": "r²SCAN supercells of the charged native defects, at one k-point, corrected for their size, and set against HSE06's band edges", "program": "VASP 6.6.1, with our DFT code for the band edges and the permittivity, and pydefect 0.10.1 for the correction", "known_error": "Where two crystals' limits differed by 0.75 eV or more, the one with the lower value had reached the higher measured carrier density in 26 of 26 p-type pairs, mostly against three oxides, and 36 of 47 n-type ones, and in wide gaps the limits can be too hopeful by 0.7 eV or more."}, "notes": ["A limit is the Fermi level at which the first of these native defects costs nothing, and says nothing of whether a dopant dissolves or is shallow.", "The remaining notes are on the crystal's structure and ground state.", "The gap in r²SCAN is typically 20 to 30% too narrow, by our tests."], "values": {"host_band_gap_eV": 2.0, "p_type_limit_above_valence_band_eV": 0.02, "n_type_limit_below_conduction_band_eV": 0.36, "growth_for_these_limits": "the best for each doping"}, "structure": {"cell": {"a": 6.792, "c": 3.75}, "sites": [["Li", "2a", 0, 0, 0], ["Ca", "4h", 0.1815, 0.6815, 0.5], ["C", "2d", 0, 0.5, 0], ["C", "4g", 0.3624, 0.8624, 0], ["H", "2b", 0, 0, 0.5]], "relaxed_in": "r²SCAN", "starting_structure": "a measured one from the Crystallography Open Database"}, "ground_state": {"method": "r²SCAN", "program": "our DFT code", "energy_above_hull_meV_per_atom": 0, "magnetic_order": "none"}, "notes_on_the_results": {"notes": ["The limits are from vacancies of Li, Ca, C and H; the vacancy of a whole C₃ group; interstitial Li, Ca, C and H; the antisites Li on C, Li on H, Ca on Li, Ca on C, Ca on H, C on Li, C on Ca, C on H, H on Li, H on Ca, H on C and Li on Ca. Net charges are in brackets, with any spin. The elements' usual charges are no guide here, so each is taken with its electrons paired at growing charges of both signs, up to one that is too great for it, and beyond 4 only as far as its ions' full charges lead. One that involves only Li or Ca keeps its usual charge, though. Unpaired electrons are tried where one of those states has a level for them. A listed state needn't be the defect's stable one anywhere in the gap, and at a high charge may include carriers that the host traps beside it. A defect that rebuilds its bonds in a way that wasn't calculated may cost less, which would make a limit too hopeful. No group was calculated as an interstitial. The supercell has 56 atoms, and its images lie 9.6 Å apart. There, at one mean-value k-point, away from Γ, VASP relaxed 220 defect structures with PBEsol, and then, with r²SCAN, each defect's best at each charge that it held. A relaxation stops, often at its first step in the second functional, once it is predicted to gain under 4 meV more in the first or 8 meV in the second, and that gain is counted. One that runs out of steps may have up to 50 meV left. The size correction (after Kumagai and Oba) uses a static permittivity of 13 to 45 by axis.", "Aligned by the mean electrostatic potential, HSE06's valence-band top lies 0.23 eV below r²SCAN's, and its conduction-band bottom 0.19 eV above r²SCAN's, whose gap is 1.57 eV with the supercell's settings. The chemical potentials are bounded by the crystal's competing phases, calculated in our DFT code with r²SCAN at 0 K, and by H₂ at 1000 K and 1 bar, with free energies from CODATA and the NIST-JANAF tables. Any lower form of its own formula is ignored.", "p-type limit: 0.02 eV, counted from the valence-band top into the gap. With the Fermi level there, the C vacancy (2+) costs nothing. By HSE06's edges that is too near the edge to tell whether p-type doping is hindered. This is in the growth that favours p-type doping most, with chemical potentials, counted from the elements at 0 K, of −0.23 eV for Li, −0.85 eV for Ca, 0.00 eV for C and −0.71 eV for H, in equilibrium with elemental C, H₂ gas at 1000 K and 1 bar and solid LiH from the Materials Project.", "In that growth, with the Fermi level at the valence-band top, the formation energies, in the order in which the donors would pin it, are −0.03 eV for the C vacancy (2+), 0.56 eV for H on C (3+), 0.85 eV for Li on C (3+), 0.85 eV for the C₃ vacancy (3+, spin 1/2), 0.29 eV for the H vacancy (+), 0.77 eV for the C₃ vacancy (2+), 0.44 eV for interstitial H (+), 0.47 eV for Ca on Li (+), 2.32 eV for the C₃ vacancy (4+), 1.23 eV for interstitial Ca (2+), 0.62 eV for H on C (+), 1.24 eV for Li on H (2+), 1.35 eV for H on C (2+, spin 1/2), 0.69 eV for interstitial Li (+), 1.58 eV for Li on C (2+, spin 1/2), 2.46 eV for C on Li (3+), 3.55 eV for Ca on C (4+), 0.91 eV for the C vacancy (+, spin 1/2), 3.64 eV for interstitial C (4+), 2.96 eV for interstitial C (3+, spin 1/2), 2.44 eV for interstitial C (2+), 3.70 eV for Ca on C (3+, spin 1/2), 2.66 eV for C on Li (2+, spin 1/2), 1.34 eV for the C₃ vacancy (+, spin 1/2), 1.39 eV for Li on H (+, spin 1/2), 4.37 eV for Ca on C (2+, spin 1), 7.51 eV for C on H (3+), 5.16 eV for C on Ca (2+), 2.65 eV for Li on C (+), 2.94 eV for interstitial Ca (+, spin 1/2), 3.03 eV for C on Li (+), 3.04 eV for interstitial C (+, spin 1/2), 4.64 eV for C on Ca (+, spin 1/2), 5.45 eV for Ca on C (+, spin 1/2) and 6.07 eV for C on H (+). Where a defect costs more at a greater charge, by these energies it never takes that charge with the Fermi level in the gap. For a lower form of Ca on C (4+), Ca on H (+), Ca on H (3+) and a lower form of C on Ca (2+) there is only a rough estimate from PBEsol, by which each would pin the Fermi level later. Around the C vacancy (2+), its nearest C (at first 1.32 Å away) moves about 0.55 Å inwards.", "n-type limit: 0.36 eV, counted from the conduction-band bottom into the gap. With the Fermi level there, the Li vacancy (−) and the H vacancy (−) cost nothing. This is in the growth that favours n-type doping most, with chemical potentials, counted from the elements at 0 K, of 0.00 eV for Li, −0.07 eV for Ca, −0.45 eV for C and −1.16 eV for H, in equilibrium with elemental Li and solid Li₂Ca from the Materials Project.", "In that growth, with the Fermi level at the conduction-band bottom, the formation energies, in the order in which the acceptors would pin it, are −0.36 eV for the Li vacancy (−), −0.36 eV for the H vacancy (−), −0.18 eV for the Ca vacancy (2−), −0.01 eV for Li on Ca (−), 0.68 eV for H on Ca (3−), 1.05 eV for C on H (3−), 0.93 eV for the C vacancy (2−), 2.05 eV for the C vacancy (4−), 1.55 eV for the C vacancy (3−, spin 1/2), 1.65 eV for C on Li (3−), 1.11 eV for H on Li (2−), 2.30 eV for C on Ca (4−), 1.80 eV for H on C (3−), 2.59 eV for interstitial C (4−), 1.35 eV for C on H (2−, spin 1/2), 2.32 eV for interstitial C (3−, spin 1/2), 2.65 eV for C on Ca (3−, spin 1/2), 2.01 eV for H on C (2−, spin 1/2), 1.15 eV for the C vacancy (−, spin 1/2), 1.17 eV for interstitial H (−), 2.40 eV for interstitial C (2−), 2.44 eV for C on Li (2−, spin 1/2), 3.98 eV for Li on C (3−), 2.81 eV for Li on C (2−, spin 1/2), 5.13 eV for Ca on H (3−), 6.89 eV for Ca on C (4−), 3.47 eV for C on Ca (2−), 1.89 eV for H on C (−), 2.03 eV for H on Ca (−), 6.37 eV for Ca on C (3−, spin 1/2), 2.50 eV for C on H (−, spin 1), 5.12 eV for Ca on H (2−, spin 1/2), 2.76 eV for Li on C (−, spin 1), 5.78 eV for Ca on C (2−), 3.05 eV for interstitial C (−, spin 1/2), 3.71 eV for C on Li (−), 4.88 eV for C on Ca (−, spin 1/2), 5.34 eV for Ca on H (−) and 5.58 eV for Ca on C (−, spin 1/2). Where a defect costs more at a greater charge, by these energies it never takes that charge with the Fermi level in the gap. Around the Li vacancy (−), its 2 nearest H (at first 1.87 Å away) move by under 0.05 Å on average.", "The C vacancy (4+), the C vacancy (3+), the H vacancy (3+), the H vacancy (2+), the C₃ vacancy (6+), the C₃ vacancy (5+), interstitial H (3+), interstitial H (2+), Li on C (5+), Li on C (4+), Li on H (4+), Li on H (3+), Ca on C (6+), Ca on C (5+), C on Ca (4+), C on Ca (3+), C on H (2+), H on Li (2+), H on Li (+) and H on Ca (+) are left out, since each doesn't hold that charge here, and takes electrons from the valence band or from distant atoms. The H vacancy (3−), the H vacancy (2−), the C₃ vacancy (2−), the C₃ vacancy (−), interstitial H (3−), interstitial H (2−), Li on H (2−), Li on H (−), C on Li (5−), C on Li (4−), C on Ca (6−), C on Ca (5−), H on Li (4−) and H on Li (3−) are left out, since each doesn't hold that charge here, and gives electrons to the conduction band or to distant atoms. Whether a defect holds a charge was tested only in PBEsol or r²SCAN, so a state that is left out might be held with the Fermi level between r²SCAN's band edge and HSE06's. The p-type limit lies beyond r²SCAN's own band edge, so such a state could pin the Fermi level sooner. A hole or an electron in a wide orbital that is made of a band's own states is taken to move with that band's edge from r²SCAN to HSE06. The formation energies above include that change, which is 0.46 eV for the C₃ vacancy (4+), 0.19 eV for interstitial Ca (+, spin 1/2), 0.91 eV for C on H (+), 1.37 eV for C on H (3+), 0.77 eV for Li on C (3−), 0.19 eV for Li on C (2−, spin 1/2), 0.39 eV for Ca on C (2−), 0.39 eV for Ca on C (4−), 0.19 eV for Ca on C (−, spin 1/2) and 0.19 eV for Ca on C (3−, spin 1/2)."]}, "run_times": {"this_property": ["Our DFT code, r²SCAN single point (14 atoms, 48 k-points): 9 s on 4 vCPUs (Intel Xeon).", "Our DFT code, HSE06 single point with band energies (14 atoms, 54 k-points, bands at 4 k-points): 40 s on 16 vCPUs (Intel Xeon).", "Our DFT code, r²SCAN single point with band energies (14 atoms, 108 k-points, bands at 4 k-points): 13 s on 4 vCPUs (Intel Xeon).", "Our DFT code, r²SCAN DFPT Γ-point phonons, permittivity and Born charges with their ground state (14 atoms, 80 k-points, further k-points of its own for the field's response): 19 s on 16 vCPUs (AMD EPYC).", "Our DFT code, r²SCAN DFPT Γ-point phonons with their ground state (14 atoms, 350 k-points): 35 s on 16 vCPUs (AMD EPYC).", "pydefect, finite-size charge corrections, 298 runs: 2 to 3 s each on 4 vCPUs, summing to 11 min.", "Its runs, timed or not, include those on the perfect crystal, and any on an element, but not those behind its hull of competing phases."]}}